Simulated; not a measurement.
{"material": "amorphous Zr₀.₈Ta₀.₂O₂.₁ on Si", "family": "amorphous insulators on silicon, germanium and other cubic channels", "design": {"channel": "Si", "host": "Zr", "guest": "Ta", "share": 0.2, "nitrogen": 0}, "what": "one periodic stack of amorphous Zr₀.₈Ta₀.₂O₂.₁ and Si(001), with two interfaces", "formula": "Ta8Zr32O100Si88", "method": "A stack is periodic, with two abrupt interfaces on Si(001), and has no native oxide, interlayer, hydrogen or fixed charge. The insulator has just enough extra anions to take the electrons of the faces' cut bonds. The insulator was melted and quenched between the faces by the learned potential PET-MAD, with every mass set to 25 u, under restraints that keep the channel whole, its back bonds free of anions, the anions apart and the film unpolarised. Then r²SCAN relaxed it for up to about eight steps at one k-point, with the channel's inner planes held, and lined up the two sides by the potentials at their atoms. The insulator's edges are medians over 6 cells of the glass alone, which PET-MAD quenched and r²SCAN relaxed. They are from PBE0 with 1/ε∞ of exact exchange, in one snapshot of PET-MAD's zero-point and 300 K vibrations. The channel's edges are HSE06's at r²SCAN's lattice, with the valence edge raised as spin–orbit coupling raises r²SCAN's. The code is our DFT code, but for the channel's lattice and spin–orbit shift and the glass's ε∞, which are VASP's.", "check_against_measurements": {"summary": "This method failed its check, against internal photoemission from one group on 12 channels and photoemission from seven groups on silicon. Between channels, a change in the insulator's conduction edge over the channel's valence edge was 0.68 eV off (root mean square), where 0.5 was allowed and predicting no change gives 0.70. A change of insulator was 0.69 eV off for electrons, against 0.64, and 0.87 for holes, against 0.92. Without silica, both were about twice as far off as predicting no change. Against internal photoemission, the conduction edges of insulators other than silica lay 0.5 eV too low on silicon, on average, and 0.5 eV too high on germanium. Barriers for holes were 0.7 eV too high on average, and Al₂O₃'s and HfO₂'s on silicon 0.9 to 2.3 eV too high. Nine of the alloy channels weren't compared, SiGe among them. The channel's gap, which the barrier for electrons subtracts, is unchecked, as are the density, the permittivity and the bonds.", "properties": {}}, "caveats": ["The potential feels no long-range field, and it sets where the ions near the interface end up, and so the interface's dipole. Melting eight pairs again in r²SCAN moved their mean barriers by up to 0.7 eV, and the standard errors leave that out.", "A stack has a gap if r²SCAN gives it over 0.3 eV at its one k-point. The others are averaged in, and the mean is unsound if they are the majority.", "By our own rule, a cell is partly crystallised if its cations' strongest Bragg peak is over half a perfect crystal's. Glassy ones have 0.15 to 0.4 of it, and some lie between.", "The hybrid's gaps of these glasses can miss those of real films by about 2 eV either way. Silica's is 9.9 eV against a measured 8.9 (Afanas'ev and Stesmans, 2000)."], "why_null": "On silicon, melts by this potential put the conduction edges of Al₂O₃, AlN and ZrO₂ 0.9 to 1.7 eV below those from internal photoemission, so such melts' barriers are left null where the cations are mostly Al or mostly Zr.", "against_photoemission": "This very pair wasn't compared. In the check's ZrO₂ on Si, the insulator's conduction edge over the channel's valence edge is 0.57 eV below the median of 3 series of measurements (whose values span 1.0 eV), and the barrier for holes is 0.30 eV above the median of 3 series of measurements (whose values span 0.6 eV). This design may miss by another amount.", "this_stack": {"electron_barrier_ev": null, "hole_barrier_ev": null, "r2scan_gap_at_one_k_point_ev": 1.203}, "mean_of_all_stacks": {"electron_barrier_ev": null, "hole_barrier_ev": null, "percent_with_a_gap": 100.0}, "partly_crystallised": false, "strongest_bragg_peak_of_the_cations": 0.252, "mean_atom_of_the_channel_faces": {"bonds_to_insulator_anions": 2.0, "bonds_to_insulator_cations": 0.0, "bonds_along_the_face": 0.0, "share_with_under_four_bonds": 0.0}, "largest_force_left_ev_angstrom": 0.066, "quench_ps": 13.8, "structure_from_learned_potential": {"lattice_angstrom": [[10.88, 0.0, 0.0], [0.0, 10.88, 0.0], [0.0, 0.0, 32.072]], "sites_fractional": [["Si", 0.985, 0.9725, 0.4276], ["Si", 0.262, 0.2751, 0.4232], ["Si", 0.0056, 0.5198, 0.4209], ["Si", 0.2233, 0.7144, 0.4293], ["Si", 0.5168, 0.0322, 0.4271], ["Si", 0.7425, 0.2254, 0.4303], ["Si", 0.4798, 0.4749, 0.4232], ["Si", 0.7761, 0.7686, 0.4229], ["Si", 0.1196, 0.3774, 0.3809], ["Si", 0.3726, 0.1286, 0.3828], ["Si", 0.1285, 0.8683, 0.3851], ["Si", 0.3723, 0.6224, 0.3837], ["Si", 0.6345, 0.3718, 0.3853], ["Si", 0.8799, 0.1203, 0.3851], ["Si", 0.6207, 0.8775, 0.3862], ["Si", 0.878, 0.6338, 0.377], ["Si", 0.9976, 0.2473, 0.3403], ["Si", 0.25, 0.998, 0.3414], ["Si", 0.0064, 0.7556, 0.3377], ["Si", 0.2489, 0.5006, 0.3392], ["Si", 0.5033, 0.2519, 0.3405], ["Si", 0.749, 0.9994, 0.3414], ["Si", 0.4987, 0.7511, 0.3419], ["Si", 0.7498, 0.4997, 0.34], ["Si", 0.125, 0.125, 0.2968], ["Si", 0.375, 0.375, 0.2968], ["Si", 0.125, 0.625, 0.2968], ["Si", 0.375, 0.875, 0.2968], ["Si", 0.625, 0.125, 0.2968], ["Si", 0.875, 0.375, 0.2968], ["Si", 0.625, 0.625, 0.2968], ["Si", 0.875, 0.875, 0.2968], ["Si", 0.0, 0.0, 0.2544], ["Si", 0.25, 0.25, 0.2544], ["Si", 0.0, 0.5, 0.2544], ["Si", 0.25, 0.75, 0.2544], ["Si", 0.5, 0.0, 0.2544], ["Si", 0.75, 0.25, 0.2544], ["Si", 0.5, 0.5, 0.2544], ["Si", 0.75, 0.75, 0.2544], ["Si", 0.125, 0.375, 0.212], ["Si", 0.375, 0.125, 0.212], ["Si", 0.125, 0.875, 0.212], ["Si", 0.375, 0.625, 0.212], ["Si", 0.625, 0.375, 0.212], ["Si", 0.875, 0.125, 0.212], ["Si", 0.625, 0.875, 0.212], ["Si", 0.875, 0.625, 0.212], ["Si", 0.0, 0.25, 0.1696], ["Si", 0.25, 0.0, 0.1696], ["Si", 0.0, 0.75, 0.1696], ["Si", 0.25, 0.5, 0.1696], ["Si", 0.5, 0.25, 0.1696], ["Si", 0.75, 0.0, 0.1696], ["Si", 0.5, 0.75, 0.1696], ["Si", 0.75, 0.5, 0.1696], ["Si", 0.125, 0.125, 0.1272], ["Si", 0.375, 0.375, 0.1272], ["Si", 0.125, 0.625, 0.1272], ["Si", 0.375, 0.875, 0.1272], ["Si", 0.625, 0.125, 0.1272], ["Si", 0.875, 0.375, 0.1272], ["Si", 0.625, 0.625, 0.1272], ["Si", 0.875, 0.875, 0.1272], ["Si", 0.0, 0.9967, 0.0853], ["Si", 0.2537, 0.2509, 0.0859], ["Si", 0.9945, 0.507, 0.0864], ["Si", 0.247, 0.7586, 0.0843], ["Si", 0.4948, 0.0004, 0.0825], ["Si", 0.7482, 0.2513, 0.0866], ["Si", 0.5035, 0.4983, 0.0836], ["Si", 0.749, 0.749, 0.0818], ["Si", 0.1252, 0.3814, 0.049], ["Si", 0.3715, 0.1333, 0.0391], ["Si", 0.1256, 0.8863, 0.0387], ["Si", 0.3718, 0.6278, 0.0454], ["Si", 0.6375, 0.3759, 0.0406], ["Si", 0.8677, 0.1193, 0.0467], ["Si", 0.6194, 0.8736, 0.0393], ["Si", 0.8797, 0.6245, 0.0382], ["Si", 0.0001, 0.2498, 0.0122], ["Si", 0.2077, 0.0532, 0.9965], ["Si", 0.0264, 0.7367, 0.9971], ["Si", 0.2242, 0.524, 0.0061], ["Si", 0.5284, 0.234, 0.9997], ["Si", 0.7298, 0.0216, 0.0001], ["Si", 0.5018, 0.7303, 0.9993], ["Si", 0.8025, 0.4545, 0.9975], ["O", 0.8798, 0.8455, 0.6186], ["Zr", 0.8148, 0.2085, 0.5371], ["Zr", 0.1962, 0.1194, 0.7158], ["Zr", 0.0348, 0.8677, 0.7702], ["O", 0.1673, 0.9825, 0.7553], ["O", 0.5087, 0.3724, 0.8637], ["O", 0.5171, 0.7245, 0.8626], ["O", 0.6488, 0.7614, 0.6105], ["Zr", 0.2929, 0.0907, 0.6106], ["Zr", 0.1796, 0.6536, 0.5255], ["O", 0.9166, 0.4777, 0.4587], ["O", 0.0718, 0.8202, 0.5455], ["O", 0.2727, 0.4723, 0.5236], ["O", 0.5191, 0.6463, 0.5504], ["O", 0.1284, 0.6286, 0.9892], ["Zr", 0.8899, 0.1423, 0.721], ["O", 0.2116, 0.6479, 0.6943], ["O", 0.1148, 0.6102, 0.4411], ["O", 0.2829, 0.4575, 0.9662], ["O", 0.0314, 0.5012, 0.7331], ["O", 0.3555, 0.2536, 0.81], ["O", 0.6254, 0.1242, 0.9884], ["O", 0.0311, 0.1246, 0.675], ["O", 0.113, 0.7902, 0.6306], ["O", 0.9484, 0.6105, 0.6575], ["O", 0.0021, 0.599, 0.527], ["Zr", 0.8284, 0.5763, 0.5031], ["O", 0.1552, 0.722, 0.79], ["O", 0.7961, 0.9764, 0.9583], ["Ta", 0.3037, 0.0551, 0.8935], ["O", 0.9871, 0.792, 0.9522], ["O", 0.8875, 0.729, 0.7768], ["Zr", 0.4719, 0.3728, 0.6424], ["O", 0.5854, 0.9316, 0.694], ["Zr", 0.4071, 0.3245, 0.7507], ["O", 0.4278, 0.2014, 0.6304], ["Zr", 0.1764, 0.5732, 0.8381], ["O", 0.9016, 0.0053, 0.8733], ["O", 0.4234, 0.7561, 0.6341], ["O", 0.7151, 0.7573, 0.9231], ["O", 0.7721, 0.5147, 0.7064], ["O", 0.3195, 0.4859, 0.6472], ["O", 0.48, 0.5578, 0.9117], ["O", 0.6994, 0.4697, 0.5315], ["O", 0.4866, 0.2952, 0.9562], ["O", 0.1846, 0.0782, 0.8545], ["Zr", 0.2972, 0.6615, 0.7513], ["Zr", 0.6597, 0.5628, 0.5858], ["O", 0.0289, 0.2184, 0.5422], ["O", 0.2486, 0.0833, 0.5403], ["O", 0.9869, 0.5407, 0.832], ["Zr", 0.8662, 0.8682, 0.9134], ["O", 0.743, 0.6875, 0.4636], ["O", 0.2662, 0.2932, 0.7036], ["O", 0.8292, 0.2499, 0.7742], ["O", 0.7076, 0.5534, 0.866], ["Ta", 0.6556, 0.6019, 0.924], ["O", 0.1994, 0.243, 0.4678], ["Zr", 0.9069, 0.6436, 0.7166], ["O", 0.6585, 0.4507, 0.6371], ["O", 0.5528, 0.4375, 0.7802], ["O", 0.5633, 0.2045, 0.778], ["O", 0.5005, 0.4387, 0.5837], ["Zr", 0.705, 0.3682, 0.7408], ["Zr", 0.8483, 0.44, 0.6498], ["O", 0.2388, 0.6665, 0.8893], ["O", 0.628, 0.1293, 0.4381], ["Zr", 0.9724, 0.6835, 0.5911], ["Ta", 0.7202, 0.8865, 0.6558], ["Zr", 0.6265, 0.7827, 0.7501], ["Ta", 0.5356, 0.2194, 0.8376], ["O", 0.4123, 0.2631, 0.5253], ["O", 0.2632, 0.7455, 0.4769], ["O", 0.2923, 0.232, 0.9021], ["Ta", 0.471, 0.795, 0.5787], ["O", 0.69, 0.9969, 0.6134], ["O", 0.8466, 0.5391, 0.5938], ["O", 0.8783, 0.7485, 0.8615], ["O", 0.6063, 0.9501, 0.7763], ["O", 0.4554, 0.009, 0.4729], ["Ta", 0.3897, 0.7379, 0.9005], ["O", 0.6445, 0.1465, 0.5405], ["O", 0.2318, 0.4328, 0.8763], ["O", 0.3741, 0.371, 0.4347], ["O", 0.907, 0.3471, 0.9879], ["O", 0.6599, 0.665, 0.797], ["O", 0.2307, 0.013, 0.6641], ["Ta", 0.8324, 0.6269, 0.8243], ["Zr", 0.7513, 0.8958, 0.5622], ["Zr", 0.8711, 0.1249, 0.829], ["O", 0.5817, 0.8946, 0.5391], ["O", 0.3074, 0.7423, 0.5657], ["O", 0.4158, 0.9753, 0.5826], ["Zr", 0.533, 0.5515, 0.8304], ["O", 0.1617, 0.411, 0.8014], ["O", 0.8476, 0.9825, 0.6828], ["Zr", 0.029, 0.2277, 0.6116], ["O", 0.5358, 0.3493, 0.7043], ["O", 0.874, 0.8746, 0.439], ["O", 0.2553, 0.0174, 0.9496], ["O", 0.0029, 0.2555, 0.8357], ["Zr", 0.4583, 0.45, 0.523], ["O", 0.8734, 0.0268, 0.5411], ["O", 0.355, 0.5919, 0.8129], ["O", 0.1393, 0.592, 0.5893], ["O", 0.5959, 0.6252, 0.9817], ["O", 0.4277, 0.7795, 0.9572], ["O", 0.6915, 0.1496, 0.7165], ["O", 0.456, 0.7404, 0.7413], ["O", 0.7456, 0.7556, 0.702], ["O", 0.314, 0.4842, 0.7398], ["Zr", 0.2575, 0.673, 0.6303], ["O", 0.7666, 0.4923, 0.9492], ["Zr", 0.2144, 0.2734, 0.5283], ["O", 0.3934, 0.1202, 0.7307], ["Zr", 0.1955, 0.2739, 0.8441], ["O", 0.0752, 0.0403, 0.6009], ["O", 0.8005, 0.2503, 0.4766], ["O", 0.4654, 0.0957, 0.8698], ["Zr", 0.0702, 0.9991, 0.5335], ["O", 0.0463, 0.0108, 0.4718], ["O", 0.0543, 0.2258, 0.7466], ["O", 0.84, 0.3015, 0.694], ["O", 0.8554, 0.2798, 0.5976], ["O", 0.0105, 0.8197, 0.7119], ["Ta", 0.5585, 0.0631, 0.735], ["Zr", 0.4797, 0.0751, 0.5293], ["O", 0.8165, 0.4773, 0.7836], ["Zr", 0.025, 0.9334, 0.6538], ["O", 0.9114, 0.014, 0.778], ["Zr", 0.3769, 0.3938, 0.9196], ["O", 0.0982, 0.1567, 0.9877], ["O", 0.5219, 0.5177, 0.4693], ["O", 0.7014, 0.184, 0.8476], ["O", 0.0428, 0.378, 0.6502], ["Zr", 0.9831, 0.3794, 0.7823], ["O", 0.2087, 0.2588, 0.596], ["Zr", 0.1747, 0.452, 0.6906], ["O", 0.8096, 0.7255, 0.5477], ["O", 0.3406, 0.8897, 0.8807]]}, "structure_after_r2scan": {"lattice_angstrom": [[10.88, 0.0, 0.0], [0.0, 10.88, 0.0], [0.0, 0.0, 32.072]], "sites_fractional": [["Si", 0.9832, 0.9696, 0.4255], ["Si", 0.2627, 0.2734, 0.4219], ["Si", 0.0041, 0.5186, 0.4191], ["Si", 0.2214, 0.7119, 0.4279], ["Si", 0.5168, 0.03, 0.4249], ["Si", 0.7405, 0.2229, 0.4283], ["Si", 0.4784, 0.4727, 0.4218], ["Si", 0.7754, 0.767, 0.4207], ["Si", 0.1195, 0.3758, 0.3807], ["Si", 0.3722, 0.1274, 0.382], ["Si", 0.1284, 0.8664, 0.3846], ["Si", 0.371, 0.621, 0.3834], ["Si", 0.6341, 0.3712, 0.3849], ["Si", 0.8797, 0.1196, 0.3845], ["Si", 0.6199, 0.8753, 0.3853], ["Si", 0.8779, 0.6332, 0.3758], ["Si", 0.9974, 0.2467, 0.3397], ["Si", 0.2495, 0.9972, 0.3407], ["Si", 0.0063, 0.7552, 0.3369], ["Si", 0.2479, 0.4996, 0.3388], ["Si", 0.503, 0.2515, 0.3399], ["Si", 0.7486, 0.9986, 0.3408], ["Si", 0.4976, 0.7497, 0.3411], ["Si", 0.7492, 0.4988, 0.3393], ["Si", 0.125, 0.125, 0.2968], ["Si", 0.375, 0.375, 0.2968], ["Si", 0.125, 0.625, 0.2968], ["Si", 0.375, 0.875, 0.2968], ["Si", 0.625, 0.125, 0.2968], ["Si", 0.875, 0.375, 0.2968], ["Si", 0.625, 0.625, 0.2968], ["Si", 0.875, 0.875, 0.2968], ["Si", 0.0, 0.0, 0.2544], ["Si", 0.25, 0.25, 0.2544], ["Si", 0.0, 0.5, 0.2544], ["Si", 0.25, 0.75, 0.2544], ["Si", 0.5, 0.0, 0.2544], ["Si", 0.75, 0.25, 0.2544], ["Si", 0.5, 0.5, 0.2544], ["Si", 0.75, 0.75, 0.2544], ["Si", 0.125, 0.375, 0.212], ["Si", 0.375, 0.125, 0.212], ["Si", 0.125, 0.875, 0.212], ["Si", 0.375, 0.625, 0.212], ["Si", 0.625, 0.375, 0.212], ["Si", 0.875, 0.125, 0.212], ["Si", 0.625, 0.875, 0.212], ["Si", 0.875, 0.625, 0.212], ["Si", 0.0, 0.25, 0.1696], ["Si", 0.25, 0.0, 0.1696], ["Si", 0.0, 0.75, 0.1696], ["Si", 0.25, 0.5, 0.1696], ["Si", 0.5, 0.25, 0.1696], ["Si", 0.75, 0.0, 0.1696], ["Si", 0.5, 0.75, 0.1696], ["Si", 0.75, 0.5, 0.1696], ["Si", 0.125, 0.125, 0.1272], ["Si", 0.375, 0.375, 0.1272], ["Si", 0.125, 0.625, 0.1272], ["Si", 0.375, 0.875, 0.1272], ["Si", 0.625, 0.125, 0.1272], ["Si", 0.875, 0.375, 0.1272], ["Si", 0.625, 0.625, 0.1272], ["Si", 0.875, 0.875, 0.1272], ["Si", 0.9994, 0.9962, 0.085], ["Si", 0.2544, 0.2508, 0.0858], ["Si", 0.9962, 0.5055, 0.0861], ["Si", 0.2474, 0.7578, 0.0839], ["Si", 0.4954, 0.9994, 0.0821], ["Si", 0.7493, 0.2496, 0.0862], ["Si", 0.5042, 0.4983, 0.0832], ["Si", 0.7486, 0.7477, 0.0814], ["Si", 0.1265, 0.3801, 0.0482], ["Si", 0.3726, 0.1335, 0.0387], ["Si", 0.124, 0.8843, 0.0381], ["Si", 0.3713, 0.6265, 0.0441], ["Si", 0.6379, 0.3743, 0.04], ["Si", 0.8671, 0.117, 0.0455], ["Si", 0.6186, 0.8719, 0.0379], ["Si", 0.8795, 0.6221, 0.0377], ["Si", 0.0018, 0.2469, 0.0121], ["Si", 0.2084, 0.0517, 0.9974], ["Si", 0.0247, 0.7336, 0.9967], ["Si", 0.2232, 0.5235, 0.005], ["Si", 0.5297, 0.2333, 0.999], ["Si", 0.7278, 0.0204, 0.9987], ["Si", 0.4999, 0.7288, 0.9975], ["Si", 0.806, 0.4495, 0.9978], ["O", 0.8749, 0.8343, 0.6162], ["Zr", 0.8134, 0.198, 0.5346], ["Zr", 0.1905, 0.1074, 0.7136], ["Zr", 0.0285, 0.8559, 0.7682], ["O", 0.1601, 0.9709, 0.7531], ["O", 0.5044, 0.3672, 0.8616], ["O", 0.4987, 0.7206, 0.8536], ["O", 0.6436, 0.7526, 0.6081], ["Zr", 0.2881, 0.0779, 0.6083], ["Zr", 0.171, 0.6422, 0.521], ["O", 0.9114, 0.4739, 0.4557], ["O", 0.0661, 0.8081, 0.5425], ["O", 0.2701, 0.463, 0.5206], ["O", 0.5162, 0.6356, 0.5476], ["O", 0.1282, 0.6277, 0.9871], ["Zr", 0.8837, 0.1306, 0.7187], ["O", 0.2061, 0.6336, 0.6914], ["O", 0.1122, 0.6073, 0.4416], ["O", 0.2814, 0.4602, 0.9639], ["O", 0.0261, 0.4889, 0.7306], ["O", 0.35, 0.2462, 0.8086], ["O", 0.6247, 0.1234, 0.9852], ["O", 0.0255, 0.11, 0.673], ["O", 0.1095, 0.7783, 0.628], ["O", 0.9451, 0.5975, 0.655], ["O", 0.9933, 0.5875, 0.5247], ["Zr", 0.8194, 0.568, 0.4999], ["O", 0.1497, 0.7101, 0.7866], ["O", 0.7918, 0.9714, 0.9564], ["Ta", 0.3025, 0.052, 0.8943], ["O", 0.9811, 0.7857, 0.9511], ["O", 0.8819, 0.7177, 0.7739], ["Zr", 0.4664, 0.3602, 0.6398], ["O", 0.5798, 0.9196, 0.6919], ["Zr", 0.4013, 0.3122, 0.7487], ["O", 0.4255, 0.1895, 0.6258], ["Zr", 0.1719, 0.5645, 0.8359], ["O", 0.8946, 0.9951, 0.8704], ["O", 0.4178, 0.7386, 0.6308], ["O", 0.7091, 0.7497, 0.92], ["O", 0.768, 0.501, 0.7037], ["O", 0.3112, 0.4712, 0.6444], ["O", 0.4824, 0.5567, 0.9072], ["O", 0.6907, 0.4599, 0.5295], ["O", 0.4869, 0.2995, 0.9558], ["O", 0.18, 0.075, 0.8562], ["Zr", 0.2931, 0.6485, 0.7485], ["Zr", 0.6538, 0.5519, 0.5838], ["O", 0.0255, 0.2083, 0.5405], ["O", 0.2448, 0.0739, 0.5383], ["O", 0.9814, 0.5308, 0.8298], ["Zr", 0.8605, 0.8616, 0.9126], ["O", 0.7409, 0.6851, 0.4613], ["O", 0.2634, 0.2793, 0.7003], ["O", 0.8253, 0.2401, 0.7714], ["O", 0.7022, 0.5491, 0.8641], ["Ta", 0.656, 0.5924, 0.9246], ["O", 0.197, 0.237, 0.466], ["Zr", 0.9022, 0.6309, 0.7138], ["O", 0.653, 0.4364, 0.6345], ["O", 0.5483, 0.4236, 0.7784], ["O", 0.5553, 0.1898, 0.7766], ["O", 0.492, 0.4313, 0.5818], ["Zr", 0.6999, 0.3571, 0.7386], ["Zr", 0.8435, 0.426, 0.647], ["O", 0.2382, 0.6622, 0.8854], ["O", 0.6262, 0.1275, 0.4371], ["Zr", 0.9668, 0.6718, 0.5882], ["Ta", 0.713, 0.8755, 0.6534], ["Zr", 0.6218, 0.7688, 0.7473], ["Ta", 0.5314, 0.2128, 0.8362], ["O", 0.4097, 0.2531, 0.5233], ["O", 0.2603, 0.743, 0.4758], ["O", 0.2955, 0.2297, 0.9007], ["Ta", 0.4632, 0.7818, 0.5755], ["O", 0.6846, 0.9864, 0.6111], ["O", 0.8397, 0.528, 0.5919], ["O", 0.8737, 0.741, 0.8589], ["O", 0.5981, 0.9341, 0.7744], ["O", 0.4543, 0.0034, 0.4706], ["Ta", 0.3874, 0.7349, 0.8968], ["O", 0.6444, 0.131, 0.5372], ["O", 0.225, 0.4268, 0.875], ["O", 0.374, 0.3687, 0.4355], ["O", 0.91, 0.3433, 0.9866], ["O", 0.6564, 0.6517, 0.794], ["O", 0.2271, 0.0019, 0.6619], ["Ta", 0.8277, 0.6176, 0.8229], ["Zr", 0.7455, 0.8862, 0.5596], ["Zr", 0.8658, 0.1157, 0.827], ["O", 0.576, 0.8822, 0.5367], ["O", 0.3016, 0.7287, 0.5621], ["O", 0.4094, 0.9616, 0.5801], ["Zr", 0.5277, 0.5439, 0.8287], ["O", 0.1564, 0.4003, 0.7997], ["O", 0.8406, 0.9711, 0.6802], ["Zr", 0.025, 0.2144, 0.6096], ["O", 0.5306, 0.335, 0.7022], ["O", 0.8725, 0.8724, 0.4376], ["O", 0.2576, 0.015, 0.9504], ["O", 0.9983, 0.2452, 0.8332], ["Zr", 0.4567, 0.4401, 0.5199], ["O", 0.8708, 0.015, 0.5388], ["O", 0.3469, 0.5748, 0.8088], ["O", 0.1327, 0.5808, 0.5857], ["O", 0.5923, 0.62, 0.9802], ["O", 0.4305, 0.7743, 0.9538], ["O", 0.6859, 0.1343, 0.7159], ["O", 0.4527, 0.7244, 0.7375], ["O", 0.7407, 0.7421, 0.6988], ["O", 0.3085, 0.4706, 0.7366], ["Zr", 0.2516, 0.6576, 0.6275], ["O", 0.7697, 0.4859, 0.9488], ["Zr", 0.2116, 0.2652, 0.5263], ["O", 0.3865, 0.1076, 0.7294], ["Zr", 0.1916, 0.2669, 0.8437], ["O", 0.0712, 0.0274, 0.5987], ["O", 0.7987, 0.2471, 0.475], ["O", 0.4646, 0.089, 0.8686], ["Zr", 0.0673, 0.9878, 0.531], ["O", 0.0451, 0.0057, 0.4701], ["O", 0.0493, 0.2176, 0.743], ["O", 0.83, 0.2863, 0.6905], ["O", 0.8522, 0.2688, 0.5954], ["O", 0.005, 0.809, 0.7094], ["Ta", 0.5516, 0.0495, 0.734], ["Zr", 0.4765, 0.065, 0.5272], ["O", 0.8121, 0.4664, 0.7814], ["Zr", 0.0191, 0.9189, 0.6515], ["O", 0.9064, 0.0047, 0.7754], ["Zr", 0.3757, 0.3926, 0.9186], ["O", 0.0994, 0.1548, 0.9867], ["O", 0.5226, 0.5164, 0.4678], ["O", 0.6978, 0.1802, 0.8453], ["O", 0.0366, 0.3646, 0.6481], ["Zr", 0.9782, 0.3694, 0.7806], ["O", 0.2036, 0.2465, 0.5945], ["Zr", 0.1696, 0.4376, 0.6887], ["O", 0.8029, 0.7147, 0.5458], ["O", 0.336, 0.8881, 0.8792]]}, "definitions": "The barrier for holes is the channel's valence edge less the insulator's, and that for electrons is the insulator's conduction edge less the channel's. By our own rule, the glass's valence edge passes over one filled level for every 20 anions, which in oxides usually puts it 0.2 to 0.7 eV under the highest, and with nitrogen can put it further. Its conduction edge passes over up to as many empty levels that are spread over fewer than ten atoms.", "run_times": ["r²SCAN and HSE06 on the channel's crystal in our DFT code (8 atoms): 26 s on 16 vCPUs (Intel Xeon).", "melt, quench and vibrations of the glass with PET-MAD, 6 runs (93 atoms): 1,764 to 1,951 s each on 4 vCPUs (AMD EPYC).", "r²SCAN relaxation of the glass in our DFT code, 6 runs (93 atoms): 109 to 373 s each on 16 vCPUs (AMD EPYC, Intel Xeon).", "levels of the glass in our DFT code, once with HSE06 and twice with dielectric-dependent PBE0, 6 runs (93 atoms): 173 to 375 s each on 16 vCPUs (AMD EPYC).", "melt and quench of the insulator on the channel with PET-MAD, 10 runs (228 atoms): 620 to 1,123 s each on 16 vCPUs (AMD EPYC, Intel Xeon).", "r²SCAN relaxation of the stack in our DFT code, 10 runs (228 atoms): 136 to 507 s each on 16 vCPUs (AMD EPYC, Intel Xeon)."]}